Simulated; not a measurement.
{"formula": "Sc8CoSn2", "space_group": "Immm", "property": "relaxed structure and formation energy", "method": {"name": "r²SCAN", "program": "dft", "known_error": "On magnetic metals in our tests, it missed measured formation enthalpies by 0.08 eV per atom and volumes by 2% on average. Its competing phases and elements may have used any of our builds. Put on one zero, their energies agreed within 0.13 meV per atom in nine of ten, but about one magnetic run in fifty ended in another state."}, "notes": ["A learned potential took the relaxation's first steps, and DFT finished it. No distortion of lower symmetry was looked for, except any that an order of spins or orbitals brings, so the crystal may be unstable against one.", "The values with spin–orbit coupling rest on a further run, with no atom moved and the spins started along c. All the others leave it out.", "The hull is built from a list of measured and predicted phases of these elements, in the same method. Most of those were relaxed by a learned potential and then loosely by DFT, which in a few left the potential's cell as it was.", "In our tests the cohesive energies of 22 transition metals missed by 0.4 eV per atom on average, and a compound carries its elements' errors in proportion.", "The states at the Fermi level are averaged over about 0.1 eV.", "A label such as Sc1 counts that element's sites, in the structure's order.", "The formation energy is relative to hcp Sc (ferromagnetic in r²SCAN, unlike the real metal; the moments lower that metal by about 40 meV per Sc atom), ferromagnetic fcc Co (lower in r²SCAN than its usual form) and grey Sn.", "Our list of phases has no other structure of this formula, so none was compared.", "r²SCAN puts the magnetic metals Cr, Fe and Co too low in energy beside many of their compounds, so one that has been made can seem unstable, most of all where that element is among its competing phases. In our tests, the formation energies of CoSb, Co₂P, Zr₂Co, HfCo₂, FeGe, FeSi and Cr₃Si lay about 0.1 to 0.2 eV per atom above measured ones, but those of Pt's alloys with Cr or Fe (CrPt₃, FePt, FePt₃ and Fe₃Pt) lay about as far below. r²SCAN puts grey tin, the reference for Sn, about 0.1 eV per atom too far below white tin, the metal (against the real difference in Mehl et al., arXiv:2010.07168). So a metal's formation energy can be about 0.1 eV too high for each Sn atom, as our fit to measured intermetallics also finds, with a wide scatter. That changes its energy above the hull only where elemental Sn is a competing phase.", "r²SCAN can give a metal moments that are too large, or that the real one lacks, and can choose the wrong order."], "structure": {"cell": {"a": 5.065, "b": 6.464, "c": 14.774}, "sites": [["Sc", "4g", 0, 0.2428, 0], ["Sc", "4i", 0, 0, 0.1899], ["Sc", "8l", 0, 0.2414, 0.3745], ["Co", "2b", 0, 0.5, 0.5], ["Sn", "4j", 0.5, 0, 0.3148]], "relaxed_in": "r²SCAN", "before_relaxation": {"source": "a calculated one from the Alexandria database", "space_group": "Immm", "cell": {"a": 5.046, "b": 6.515, "c": 14.615}, "sites": [["Sc", "4g", 0, 0.2429, 0], ["Sc", "4i", 0, 0, 0.1878], ["Sc", "8l", 0, 0.2375, 0.3779], ["Co", "2b", 0, 0.5, 0.5], ["Sn", "4j", 0.5, 0, 0.3142]]}}, "values": {"formation_energy_eV_per_atom": -0.362, "energy_above_hull_meV_per_atom": 64, "cohesive_energy_eV_per_atom": 4.31, "band_gap_eV": 0.0, "states_at_fermi_level_per_eV_per_atom": 0.89, "unenhanced_sommerfeld_coefficient_mJ_per_K2_per_mol_of_atoms": 2.09, "density_g_per_cm3": 4.5, "volume_Å3_per_atom": 21.99, "magnetic_order": "ferrimagnetic", "kind_of_order_is_decided_in_this_method": true, "net_moment_μB_per_formula_unit": 3.85, "formation_energy_with_spin_orbit_eV_per_atom": -0.362, "band_gap_with_spin_orbit_eV": 0.0, "states_at_fermi_level_with_spin_orbit_per_eV_per_atom": 0.89, "dimensions_of_bonding": 3, "is_polar": false, "nearest_neighbours_Å": {"Sc–Co": 2.5, "Sc–Sn": 3.1}, "neighbours": {"Sc1": "2 Co at 2.98 Å, 8 Sc (5 at 3.14, 2 at 3.21 and 1 at 3.32 Å) and 2 Sn at 3.20 Å", "Sc2": "4 Sn (2 at 3.13 and 2 at 3.23 Å) and 8 Sc (2 at 3.14, 4 at 3.18 and 2 at 3.21 Å) [anticuboctahedron]", "Sc3": "1 Co at 2.50 Å, 3 Sn (2 at 3.10 and 1 at 3.26 Å) and 7 Sc at 3.12 to 3.34 Å", "Co": "8 Sc (4 at 2.50 and 4 at 2.98 Å) [distorted cube]", "Sn": "12 Sc at 3.10 to 3.26 Å [anticuboctahedron]"}, "lowest_mixture_of_other_formulas": [{"formula": "Sc3Sn", "space_group": "P6_3/mmc", "share_of_atoms": 0.654, "formation_energy_eV_per_atom": -0.509, "structure_is_from": "the Materials Project"}, {"formula": "Sc12Co5Sn", "space_group": "Immm", "share_of_atoms": 0.327, "formation_energy_eV_per_atom": -0.285, "structure_is_from": "Alexandria"}, {"formula": "Sc", "share_of_atoms": 0.018}], "energy_above_that_mixture_meV_per_atom": 64}, "run_times": {"relaxation_and_ground_state": ["The learned potential PET-OMat, first guess at the structure, which DFT may not use (11 atoms): 10 s on 4 vCPUs (AMD EPYC).", "r²SCAN single point, 2 runs (11 atoms): 21 s (200 k-points, light settings) and 23 s (48 k-points, spin-polarised) on 4 vCPUs (AMD EPYC).", "r²SCAN single point, 30 runs (spin-polarised): from 11 s (11 atoms, 200 k-points, light settings) to 2.0 min (22 atoms, 240 k-points) on 16 vCPUs (AMD EPYC), summing to 15 min.", "r²SCAN relaxation, 3 runs (spin-polarised): from 34 s (11 atoms, 160 k-points, 7 steps) to 1.7 min (22 atoms, 100 k-points, 5 steps) on 16 vCPUs (AMD EPYC), summing to 2.9 min.", "r²SCAN single point with band energies (11 atoms, 480 k-points, bands at 171 k-points, spin-polarised): 42 s on 16 vCPUs (AMD EPYC).", "r²SCAN single point with density of states (11 atoms, 72 k-points, 576-point k-mesh for the density of states, spin-polarised): 17 s on 16 vCPUs (AMD EPYC).", "r²SCAN+SOC single point with density of states (11 atoms, 72 k-points, 576-point k-mesh for the density of states): 51 s on 16 vCPUs (AMD EPYC).", "Together these used 5.4 vCPU-hours."]}}